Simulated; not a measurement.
{"formula": "TlCe(SO4)2", "space_group": "R-3m", "property": "band gap", "method": {"name": "HSE06, without phonons or spin–orbit coupling", "program": "dft", "known_error": "We have no test on such magnets, and in our tests on 44 magnetic insulators of 3d metals HSE06 missed the measured gap by 0.7 eV on average."}, "notes": ["The least direct gap is taken within one spin.", "Spin–orbit coupling, which is left out, may narrow this gap.", "In our tests on 202 insulators with thallium, it took 0.15 eV off the gap in the median, and up to 1.0.", "Coordinates of k are in the reciprocal axes of the conventional cell.", "The remaining notes are on the crystal's structure and ground state.", "r²SCAN+U can choose the wrong magnetic order, or give one to a crystal that really has none.", "With a U, an order of the f orbitals can distort a crystal far more than it really does."], "caution": "The crystal's structure or ground state is in some doubt; see the notes after the results.", "structure": {"cell": {"a": 5.285, "c": 21.219}, "sites": [["Tl", "3a", 0, 0, 0], ["Ce", "3b", 0, 0, 0.5], ["S", "6c", 0, 0, 0.2314], ["O", "6c", 0, 0, 0.1612], ["O", "18h", 0.1528, 0.8472, 0.2542]], "relaxed_in": "r²SCAN+U (U = 1 eV on Ce)", "starting_structure": "a calculated one, made by putting other elements into a structure from the Materials Project or the Crystallography Open Database and relaxing it with the learned potential PET-OMat"}, "values": {"band_gap_eV": 4.83, "gap_type": "indirect, but nearly direct", "valence_top_at": "zone-boundary point k = (0.5, 0, 0.5)", "conduction_bottom_at": "Γ", "least_direct_gap_eV": 4.85, "least_direct_gap_at": "Γ", "band_gap_with_spin_orbit_eV": null, "sizes_of_the_largest_moments_within_atomic_spheres_μB": {"Ce": 0.96}}, "ground_state": {"method": "r²SCAN+U", "program": "dft", "energy_above_hull_meV_per_atom": 11, "band_gap_eV": 2.05, "band_gap_with_spin_orbit_eV": 2.03, "magnetic_order": "ferromagnetic", "kind_of_order_is_decided_in_this_method": false}, "notes_on_the_results": {"notes": ["Both edges belong to the majority spin.", "HSE06 with spin–orbit coupling isn't set up here for magnets. The change that the coupling makes in r²SCAN+U would leave a gap of 4.81 eV, but what it does to this partly filled shell there needn't hold in HSE06.", "The remaining notes are on the crystal's structure and ground state.", "The crystal's relaxation began in space group C2/m with 12 atoms in the primitive cell, and ended within 0.03 Å of the higher symmetry of space group R-3m.", "The crystal lies 11 meV per atom above another structure of this formula, one built by analogy with a form of KCeS₂O₈, in space group P-1.", "The magnetic order is undecided, since the lowest states are too close to rank with confidence.", "An order of the f orbitals shifts atoms by up to 0.02 Å, which is averaged out in the structure that is given."]}, "run_times": {"this_property": ["HSE06 single point with band energies (12 atoms, 48 k-points, bands at 9 k-points, spin-polarised): 6.0 min on 16 vCPUs (Intel Xeon)."]}}